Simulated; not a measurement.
{"formula": "La4CoCl5", "space_group": "C2/m", "property": "spin–orbit splittings at the band edges", "method": {"name": "r²SCAN with spin–orbit coupling", "program": "dft", "known_error": "In our tests on 11 semiconductors with no atom heavier than tellurium, r²SCAN's split-off energies were typically 5% under the measured ones (in Carrier and Wei, arXiv:cond-mat/0403409), while its gaps are usually too narrow, and its spin splittings have had only one test against measurement (Sakano et al., arXiv:1205.3005)."}, "notes": ["The bands, and so the gap, were made self-consistent with spin–orbit coupling, with no atom moved.", "The crystal has an inversion, which with time reversal keeps every level twofold, so no band's spins are split.", "Coordinates of k are in the reciprocal axes of the conventional cell."], "caution": "The crystal's structure or ground state is in some doubt; see the notes after the results.", "values": {"r²SCAN_gap_without_the_coupling_eV": 0.2, "r²SCAN_gap_with_the_coupling_eV": 0.2, "valence_top_at": "Γ", "conduction_bottom_at": "zone-boundary point k = (1, 0, −0.5)", "valence_spin_splitting_meV": 0, "valence_spin_splitting_coefficient_α_eV_Å": 0, "conduction_spin_splitting_meV": 0, "conduction_spin_splitting_coefficient_α_eV_Å": 0}, "structure": {"cell": {"a": 17.016, "b": 4.635, "c": 7.814, "beta": 123.44}, "sites": [["La", "4i", 0.147, 0, 0.0419], ["La", "4i", 0.4358, 0, 0.6834], ["Co", "2a", 0, 0, 0], ["Cl", "2c", 0, 0, 0.5], ["Cl", "4i", 0.2609, 0, 0.6676], ["Cl", "4i", 0.3597, 0, 0.1963]], "relaxed_in": "r²SCAN+rVV10", "starting_structure": "a calculated one from the Alexandria database"}, "ground_state": {"method": "r²SCAN+rVV10", "program": "dft", "energy_above_hull_meV_per_atom": 22, "magnetic_order": "none"}, "notes_on_the_results": {"notes": ["Without the coupling, neither edge is a threefold level that lies clear of the other bands, so no split-off energy is given.", "The remaining notes are on the crystal's structure and ground state.", "The crystal's relaxation moved far from the starting structure.", "In r²SCAN+rVV10, a gap as narrow as this crystal's is often half the real one, or less."]}, "run_times": {"this_property": ["r²SCAN single point, 2 runs (10 atoms): 11 s (45 k-points) and 34 s (160 k-points) on 4 vCPUs (Intel Xeon).", "r²SCAN single point with band energies (10 atoms, 96 k-points, bands at 157 k-points): 11 s on 16 vCPUs (Intel Xeon).", "r²SCAN single point with band energies (10 atoms, 96 k-points, bands at 32 k-points): 34 s on 4 vCPUs (Intel Xeon).", "r²SCAN+SOC single point with band energies (10 atoms, 60 k-points, with a search for the band edges over many further k-points): 15 s on 16 vCPUs (AMD EPYC).", "Together these used 12 vCPU-minutes."]}}